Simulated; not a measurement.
{"formula": "MoS2", "space_group": "R3m", "property": "point defect", "of": {"defect": "F on S's site", "site": ["S", "3a", 0, 0, 0.417]}, "method": {"name": "HSE06 supercell at one k-point, with the atoms relaxed from where r²SCAN+rVV10 left them after a search in PBEsol, and corrected for its size, with r²SCAN+rVV10's changes of energy in a larger supercell of 96 atoms", "program": "VASP 6.6.1, with our DFT code for the band gap and the permittivities, our DFT code for the step to the valence-band top and the gap's change on relaxing, and pydefect 0.10.1 for the correction", "known_error": "Twenty donors' levels were 0.13 eV from measured ones on average, but the eight deeper than 0.1 eV were 0.3 off and the worst 1.2; those tests had no larger supercell and no relaxation in the hybrid. Any check of this hybrid's levels against measurement, here or in the notes, used r²SCAN's step from the supercell's highest filled level to the valence-band top. None was repeated with the hybrid's own step, which is used here. That step is calculated in our DFT code, and is taken to be the same in VASP."}, "notes": ["Only the nearest neighbours are listed, so longer bonds may be left out. An element's sites are numbered in the order in which the structure lists them."], "caution": "The crystal's structure or ground state is in some doubt; see the notes after the results.", "values": {"host_band_gap_eV": 1.28, "stable_charges": [1, 0], "transition_levels": [{"charges": "+1/0", "above_valence_band_eV": 0.51, "below_conduction_band_eV": 0.77}], "capture_of_a_carrier": {"charge_before": 1, "captures": "electron", "zero_phonon_line_eV": 0.77, "relaxation_energy_eV": 0.29, "mean_phonon_energy_meV": 18, "huang_rhys_factor": 16.7, "classical_barrier_to_nonradiative_capture_eV": 0.19, "emission_peak_if_radiative_eV": 0.48, "emission_width_at_300_K_eV": 0.3}}, "structure": {"cell": {"a": 3.175, "c": 18.582}, "sites": [["Mo", "3a", 0, 0, 0], ["S", "3a", 0, 0, 0.2497], ["S", "3a", 0, 0, 0.417]], "relaxed_in": "r²SCAN+rVV10", "starting_structure": "a measured one from the Crystallography Open Database"}, "ground_state": {"method": "r²SCAN+rVV10", "program": "our DFT code", "energy_above_hull_meV_per_atom": 0, "magnetic_order": "none"}, "notes_on_the_results": {"notes": ["Charges from +1 to −1 were calculated, in a supercell of 48 atoms whose images lie 9.6 Å apart. There, at one mean-value k-point, away from Γ, VASP relaxed 18 defect structures with PBEsol, and then, with r²SCAN+rVV10, the best at each charge that the defect held. A relaxation stops, often at its first step in the second functional, once it is predicted to gain under 4 meV more in the first or 8 meV in the second, and that gain is counted. One that runs out of steps may have up to 50 meV left. The size correction (after Kumagai and Oba) uses a static permittivity of 5.9 to 15.0 by axis. Each of two sites of S had its own search through the charges. The numbers here are for the site S2, on which the defect costs least in r²SCAN+rVV10, to within 0.05 eV, at a charge of 0.", "VASP then relaxed the perfect cell and four of the defect's structures in HSE06, on the same lattice but without dispersion forces. The perfect cell's atoms moved by up to 0.02 Å, which gained 0.16 eV, and the defect's structures were given the same moves beforehand. The valence-band top is the perfect cell's highest level, moved by HSE06's own step from its k-point to the true top. The gap of 1.28 eV is HSE06's by our DFT code on r²SCAN's structure, less the 0.14 eV by which relaxing narrowed it in the crystal's own cell. The step from the perfect cell's highest filled level to the valence-band top is 0.59 eV, by two HSE06 runs in our DFT code: the relaxed perfect supercell at its one k-point, and the crystal's own cell on a k-mesh, with its atoms given that part of the supercell's moves which keeps the crystal's symmetry. Having only one k-point shifts that level, usually downwards through the exact exchange, and counting the step from it cancels that error.", "With r²SCAN+rVV10, VASP also relaxed the states that are stable or nearly so in a larger supercell, of 96 atoms whose images lie 12.7 Å apart, and corrected them likewise. That changed their energies by +0.10 eV at +1, +0.05 eV at 0 and +0.14 eV at −1. HSE06 wasn't run in that cell, and its energies at those charges are given the same changes.", "As the Fermi level rises through the gap, the defect's charge goes from +1 to 0. (+1/0) lies 0.51 eV above the valence-band top and 0.77 eV below the conduction-band bottom. No negative state was found to be stable in the gap (though the crossing (0/−1) lies only 0.02 eV inside the conduction band).", "Counting from the valence-band top, the study from r²SCAN+rVV10's energies, in HSE06's gap of 1.42 eV on r²SCAN's structure, has (+1/0) at 0.69 eV; (0/−1) at 1.34 eV.", "At a charge of +1, it has 3 Mo at 2.20 Å, where S had 3 Mo at 2.39 Å, and lies 0.3 Å off the site. At a charge of 0, with one unpaired electron and 68% of the atoms' spin on one Mo, it has 2 Mo at 2.14 Å, where S had 3 Mo at 2.39 Å, and lies 0.4 Å off the site.", "The defect's own relaxation in HSE06 gained 0.00 eV at +1, 0.01 eV at 0 and 0.02 eV at −1.", "At a charge of +1 the defect can capture an electron from the conduction-band bottom, which frees 0.77 eV. The atoms then move, by 2.4 amu^½ Å in mass-weighted distance, and give 0.29 eV to phonons, so the emission peaks at 0.48 eV. By the forces that set off that motion, the phonons' mean energy is 18 meV, and so the Huang–Rhys factor is 17. That makes the band 0.17 eV wide at half its height in the cold, and 0.30 eV at 300 K. The two states' parabolas cross 0.19 eV up, which is the classical barrier to capture without light. Any error in HSE06's gap passes into these energies. Stiff modes rule the phonons' mean energy, so the Huang–Rhys factor is a lower bound. In our one test, HSE06 put the emission of C in GaN 0.6 eV too low.", "The levels on the other site are only for information, and are from r²SCAN+rVV10's energies in the first supercell, counted from HSE06's valence-band top. On S1 it costs as much in mid-gap, and has (+1/0) at 0.73 eV; (0/−1) at 1.25 eV.", "The remaining notes are on the crystal's structure and ground state.", "At its size, the gap in r²SCAN+rVV10 is typically 20 to 40% too narrow, by our tests, and can be under half the real one."]}, "run_times": {"this_property": ["Our DFT code, r²SCAN single point, 2 runs (3 atoms): 2 s (196 k-points) and 3 s (722 k-points) on 4 vCPUs (AMD EPYC).", "Our DFT code, r²SCAN single point with band energies, 3 runs (3 atoms): from 6 s (196 k-points, bands at 38 k-points) to 9 s (196 k-points, bands at 151 k-points) on 4 vCPUs (AMD EPYC), summing to 23 s.", "Our DFT code, HSE06 single point with band energies (3 atoms, 432 k-points, bands at 2 k-points): 18 s on 16 vCPUs (AMD EPYC).", "Our DFT code, r²SCAN DFPT Γ-point phonons, permittivity and Born charges with their ground state (3 atoms, 338 k-points, further k-points of its own for the field's response): 28 s on 4 vCPUs (AMD EPYC).", "pydefect, finite-size charge corrections, 28 runs: 2 to 4 s each on 4 vCPUs, summing to 68 s.", "Our DFT code, HSE06 single point of the perfect supercell for the step to the valence-band top (48 atoms, 1 k-point): 11 s on 16 vCPUs (Intel Xeon).", "Our DFT code, HSE06 single point with band edges, on the relaxed atoms, for the step to the valence-band top (3 atoms, 324 k-points): 13 s on 16 vCPUs (Intel Xeon).", "Our DFT code, HSE06 single point with band edges for the step to the valence-band top (3 atoms, 324 k-points): 8 s on 16 vCPUs (Intel Xeon).", "Its runs, timed or not, include those on the perfect crystal, and the semilocal search for the defect's structures."]}}